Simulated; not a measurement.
{"formula": "MnPtCl6", "space_group": "C2", "property": "effective masses", "method": {"name": "r²SCAN+U+rVV10 without spin–orbit coupling or phonons, as the bare bands' conductivity masses, averaged over each edge's carriers at 300 K", "program": "The DFT code and BoltzTraP2 26.3.1", "known_error": "We have no test on magnets, whose masses depend strongly on the functional and the U."}, "notes": ["The layers lie in the ab plane.", "A carrier's mass is the harmonic mean over directions.", "The distance to the next band is the least at one k-point, among the states within 0.1 eV of the edge.", "A density-of-states mass is that of one band with both spins which would hold as many carriers.", "Spin–orbit coupling on its heavy atoms can change the masses markedly.", "The moments are held in their order, which a real crystal may have lost at 300 K. Another order, even of nearly the same energy, can halve or double a heavy mass.", "These masses can depend strongly on the U, and with the same U two codes differed by a quarter in one of our tests. Real carriers in such a crystal may hop as small polarons, which are left out.", "Coordinates of k are in the reciprocal axes of the conventional cell.", "The remaining notes are on the crystal's structure and ground state.", "In our tests on five chlorides and bromides, the gap in r²SCAN with a U was up to 1.5 eV too narrow.", "r²SCAN+U+rVV10 can choose the wrong magnetic order, or give one to a crystal that really has none."], "caution": "The crystal's structure or ground state is in some doubt; see the notes after the results.", "structure": {"cell": {"a": 6.214, "b": 10.696, "c": 6.085, "beta": 109.38}, "sites": [["Mn", "2a", 0, 0, 0], ["Pt", "2a", 0, 0.6664, 0], ["Cl", "4c", 0.2246, 0.821, 0.2392], ["Cl", "4c", 0.2321, 0.5136, 0.2372], ["Cl", "4c", 0.232, 0.6648, 0.7674]], "relaxed_in": "r²SCAN+U+rVV10 (U = 1.7 eV on Mn)", "starting_structure": "a guess, made by putting other elements into another crystal's structure, and relaxing or resizing it with learned potentials"}, "values": {"electron_mass_mₑ": 2.3, "electron_masses_by_direction_mₑ": {"at 7° from [101]": 1.0, "along b": 4.0, "at 6° from [10−1]": 14}, "electron_mass_within_layers_mₑ": 3.8, "electron_density_of_states_mass_mₑ": 3.2, "effective_density_of_conduction_states_at_300_K_per_cm3": 1.4e+20, "conduction_bottom_at": "zone-boundary point k = (0, 1, 0.5)", "distance_to_the_next_conduction_band_of_its_spin_eV": 0.16, "distance_to_the_conduction_bottom_of_the_other_spin_eV": 0.02, "hole_mass_mₑ": 3.0, "hole_masses_by_direction_mₑ": {"at 3° from [101]": 1.3, "along b": 7.0, "at 2° from [10−1]": 8.4}, "hole_mass_within_layers_mₑ": 4.5, "hole_density_of_states_mass_mₑ": 3.8, "effective_density_of_valence_states_at_300_K_per_cm3": 1.8e+20, "valence_top_at": "near k = (0.56, 0, −0.6)", "distance_to_the_next_valence_band_of_its_spin_eV": 0.1, "distance_to_the_valence_top_of_the_other_spin_eV": 0.57}, "ground_state": {"method": "r²SCAN+U+rVV10", "program": "dft", "energy_above_hull_meV_per_atom": 0, "magnetic_order": "ferromagnetic", "kind_of_order_is_decided_in_this_method": false}, "notes_on_the_results": {"notes": ["The remaining notes are on the crystal's structure and ground state.", "The magnetic order is undecided, since the lowest states are too close to rank with confidence.", "The gap depends on the order: in r²SCAN+U+rVV10 and on the same k-points, another state, with opposed spins and no net moment, has a gap that is 0.14 eV wider."]}, "run_times": {"this_property": ["r²SCAN+U+rVV10 single point with band energies, 6 runs (8 atoms, 6×6×6 k-mesh, spin-polarised): from 12 s (bands at 1 k-point) to 83 s (bands at 320 k-points) on 16 vCPUs, summing to 3.7 min.", "BoltzTraP2, band interpolation and Boltzmann transport (8 atoms, 6 bands, 616 irreducible k-points): 20 s on 4 vCPUs (Intel Xeon).", "Together these used 60 vCPU-minutes."]}}